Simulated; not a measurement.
{"formula": "Fe3Pd12Pt", "space_group": "P4/mmm", "property": "plasma frequency and Fermi velocity", "method": {"name": "r²SCAN", "program": "The DFT code and BoltzTraP2 26.3.1", "known_error": "In our tests on 28 metals, its plasma frequencies missed the measured ones by 13% in the median and were mostly too high, most of all in the magnets Fe and FeSn, at 1.7 and 2.6 times the measured."}, "notes": ["BoltzTraP2 interpolated the bands from 3900 irreducible k-points. The sums over the Fermi surface are at 300 K, without spin–orbit coupling. The plasma frequency is Drude's, unscreened. All electrons are taken to have one mean free path λ, which isn't calculated. Correlations that make electrons heavier are left out.", "These are the figures of the magnetic order that is given, and can change much with that order.", "The remaining notes are on the crystal's structure and ground state.", "r²SCAN puts the magnetic metals Cr, Fe and Co too low in energy beside many of their compounds, so one that has been made can seem unstable, most of all where that element is among its competing phases.", "r²SCAN can give a metal moments that are too large, or that the real one lacks, and can choose the wrong order."], "structure": {"cell": {"a": 3.877, "c": 15.479}, "sites": [["Fe", "1a", 0, 0, 0], ["Fe", "2g", 0, 0, 0.2501], ["Pd", "1c", 0.5, 0.5, 0], ["Pd", "1d", 0.5, 0.5, 0.5], ["Pd", "2h", 0.5, 0.5, 0.2471], ["Pd", "4i", 0, 0.5, 0.1237], ["Pd", "4i", 0, 0.5, 0.3694], ["Pt", "1b", 0, 0, 0.5]], "relaxed_in": "r²SCAN", "starting_structure": "a calculated one from the Alexandria database"}, "values": {"plasma_frequency_eV": 4.94, "rms_fermi_velocity_1e5_m_per_s": 4.29, "resistivity_times_mean_free_path_1e-16_ohm_m2": 11.9, "lowest_plasma_frequency_eV": 4.64, "highest_plasma_frequency_eV": 5.08, "resistivity_times_mean_free_path_along_best_axis_1e-16_ohm_m2": 10.7, "resistivity_times_mean_free_path_along_worst_axis_1e-16_ohm_m2": 15.4, "spin_polarisation_of_current_percent": 55}, "ground_state": {"method": "r²SCAN", "program": "dft", "energy_above_hull_meV_per_atom": 24, "magnetic_order": "ferromagnetic"}, "notes_on_the_results": {"notes": ["The plasma frequency is 5.08 eV in the ab plane and 4.64 along c, with a root mean square of 4.94.", "The resistivity times λ is 10.7 × 10⁻¹⁶ Ω m² in the ab plane and 15.4 along c, with a harmonic mean of 11.9.", "The mean plasma frequency is 4.35 eV for the majority spin and 2.34 eV for the minority spin, which add in squares. In these sums the two spins have 0.15 and 0.59 states per eV and atom, with root-mean-square velocities of 8.45 and 2.27 × 10⁵ m/s. With one relaxation time, the current's spin polarisation is 55%, in favour of the majority spin."]}, "run_times": {"this_property": ["r²SCAN single point with band energies, 38 runs (16 atoms, 1,152 k-points, spin-polarised): from 33 s (bands at 44 k-points) to 3.1 min (bands at 225 k-points) on 16 vCPUs, summing to 81 min.", "BoltzTraP2, band interpolation and Boltzmann transport, 5 runs (16 atoms): from 15 s (32 bands, 44 irreducible k-points) to 55 s (33 bands, 1,467 irreducible k-points) on 4 vCPUs (AMD EPYC), summing to 2.5 min.", "BoltzTraP2, band interpolation and Boltzmann transport (16 atoms, 33 bands, 3,900 irreducible k-points): 97 s on 32 vCPUs (Intel Xeon).", "Together these used 23 vCPU-hours."]}}